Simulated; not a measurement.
{"formula": "SrAgSb2", "space_group": "P4/nmm", "property": "relaxed structure and formation energy", "method": {"name": "r²SCAN+rVV10", "program": "dft"}, "notes": ["A learned potential took the relaxation's first steps, and DFT finished it. No distortion of lower symmetry was looked for, except any that an order of spins or orbitals brings, so the crystal may be unstable against one.", "The values with spin–orbit coupling rest on a further run, with no atom moved. All the others leave it out.", "The hull is built from a list of measured and predicted phases of these elements, in the same method. Most of those were relaxed by a learned potential and then loosely by DFT, which in a few left the potential's cell as it was.", "In our tests the cohesive energies of 22 transition metals missed by 0.4 eV per atom on average, and a compound carries its elements' errors in proportion.", "The states at the Fermi level are averaged over about 0.1 eV.", "A label such as Sb1 counts that element's sites, in the structure's order.", "The formation energy is relative to fcc Sr (ferromagnetic in r²SCAN+rVV10, unlike the real metal; the moments lower that metal by about 8 meV per Sr atom), fcc Ag and rhombohedral Sb.", "Our list of phases has no other structure of this formula, so none was compared."], "values": {"formation_energy_eV_per_atom": -0.581, "energy_above_hull_meV_per_atom": 72, "cohesive_energy_eV_per_atom": 3.26, "band_gap_eV": 0.0, "states_at_fermi_level_per_eV_per_atom": 0.57, "unenhanced_sommerfeld_coefficient_mJ_per_K2_per_mol_of_atoms": 1.33, "density_g_per_cm3": 6.6, "volume_Å3_per_atom": 27.63, "magnetic_order": "none", "formation_energy_with_spin_orbit_eV_per_atom": -0.588, "band_gap_with_spin_orbit_eV": 0.0, "states_at_fermi_level_with_spin_orbit_per_eV_per_atom": 0.55, "dimensions_of_bonding": 3, "is_polar": false, "nearest_neighbours_Å": {"Ag–Sb": 2.81, "Sb–Sb": 3.15, "Sr–Sb": 3.35}, "neighbours": {"Sr": "8 Sb (4 at 3.35 and 4 at 3.51 Å) and 4 Ag at 3.63 Å", "Ag": "4 Sb at 2.81 Å, 4 Ag at 3.15 Å and 4 Sr at 3.63 Å", "Sb1": "4 Sb at 3.15 Å and 4 Sr at 3.51 Å", "Sb2": "4 Ag at 2.81 Å and 4 Sr at 3.35 Å"}, "lowest_mixture_of_other_formulas": [{"formula": "SrAgSb", "space_group": "P6_3/mmc", "share_of_atoms": 0.75, "formation_energy_eV_per_atom": -0.87, "structure_is_by_analogy": true}, {"formula": "Sb", "share_of_atoms": 0.25}], "energy_above_that_mixture_meV_per_atom": 72}, "structure": {"origin_choice": 2, "cell": {"a": 4.451, "c": 11.157}, "sites": [["Sr", "2c", 0.25, 0.25, 0.2566], ["Ag", "2a", 0.75, 0.25, 0], ["Sb", "2b", 0.75, 0.25, 0.5], ["Sb", "2c", 0.25, 0.25, 0.8456]], "relaxed_in": "r²SCAN+rVV10", "before_relaxation": {"source": "a calculated one from the Alexandria database", "space_group": "P4/nmm", "origin_choice": 2, "cell": {"a": 4.532, "c": 11.032}, "sites": [["Sr", "2c", 0.25, 0.25, 0.2541], ["Ag", "2a", 0.75, 0.25, 0], ["Sb", "2b", 0.75, 0.25, 0.5], ["Sb", "2c", 0.25, 0.25, 0.8418]]}}, "notes_on_the_results": {"notes": ["No lower state came from starting with parallel or opposed spins."], "on_the_method": {"known_error": "On compounds with a large volume per atom in our tests, it missed measured formation enthalpies by 0.06 eV per atom and volumes by 1.7% on average. Its competing phases and elements may have used any of our builds. Put on one zero, their energies agreed within 0.13 meV per atom in nine of ten, but about one magnetic run in fifty ended in another state."}}, "run_times": {"relaxation_and_ground_state": ["The learned potential PET-MAD, first guess at the structure, which DFT may not use (8 atoms): 10 s on 4 vCPUs (AMD EPYC).", "r²SCAN+rVV10 single point, 6 runs (8 atoms): from 11 s to 38 s (both of those: 144 k-points, spin-polarised, light settings) on 4 vCPUs (Intel Xeon), summing to 2.0 min.", "r²SCAN+rVV10 single point, 4 runs (16 atoms, 72 k-points, spin-polarised, light settings): 7 to 23 s each on 16 vCPUs, summing to 53 s.", "r²SCAN+rVV10 relaxation (8 atoms, 196 k-points, 7 steps): 14 s on 16 vCPUs (Intel Xeon).", "r²SCAN+rVV10 single point with band energies (8 atoms, 196 k-points, bands at 121 k-points): 16 s on 16 vCPUs (Intel Xeon).", "r²SCAN+rVV10 single point with density of states (8 atoms, 147 k-points, 1,176-point k-mesh for the density of states): 5 s on 16 vCPUs (AMD EPYC).", "r²SCAN+rVV10+SOC single point with density of states (8 atoms, 147 k-points, 1,176-point k-mesh for the density of states): 13 s on 16 vCPUs (AMD EPYC).", "Together these used 35 vCPU-minutes."]}}